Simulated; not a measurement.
{"formula": "HfTiO4", "space_group": "P2/c", "property": "point defect", "of": {"defect": "Cr on Hf's site"}, "method": {"name": "r²SCAN supercell at one k-point, searched from several starting structures in PBEsol, relaxed in VASP, given its energies by single points in our DFT code, corrected for its size, and set against HSE06's band edges", "program": "VASP 6.6.1 for the supercells' structures, with our DFT code for their energies, our DFT code for the band edges and the permittivity, and pydefect 0.10.1 for the correction", "known_error": "Twenty-nine levels of Ti to Cu, nearly all in tetrahedral semiconductors, were 0.2 eV from measured ones on average, but both in gaps of over 3.5 eV were 0.8 too high; formation energies were 0.5 eV off for Schottky and Frenkel pairs, nearly all in halides, and a like calculation of neutral oxygen vacancies was 0.8 eV off. All those tests but the oxygen vacancies' had VASP's energies for the supercells, and not our DFT code's. The cells weren't relaxed again in our DFT code, which would usually change the energies only slightly. A capture's relaxation and emission peak are more sensitive to that."}, "notes": ["Charges from +3 to −2 were calculated, in a supercell of 96 atoms whose images lie 10.3 Å apart. There, at one mean-value k-point, away from Γ, VASP relaxed 36 defect structures with PBEsol, and then, with r²SCAN, the best at each charge that the defect held. A relaxation stops, often at its first step in the second functional, once it is predicted to gain under 4 meV more in the first or 8 meV in the second, and that gain is counted. One that runs out of steps may have up to 50 meV left. The size correction (after Kumagai and Oba) uses a static permittivity of 19 to 44 by axis.", "The remaining notes are on the crystal's structure and ground state.", "In a wide-gap oxide of Ti, V, Nb, Ta, Mo or W, the gap in r²SCAN is typically 0 to 15% below the measured edge of absorption, by our tests."], "caution": "Some of these results are doubtful; see the notes after them.", "structure": {"cell": {"a": 4.884, "b": 5.163, "c": 5.021, "beta": 97}, "sites": [["Hf", "2e", 0, 0.2369, 0.25], ["Ti", "2f", 0.5, 0.6971, 0.25], ["O", "4g", 0.2377, 0.0764, 0.5902], ["O", "4g", 0.2544, 0.4355, 0.9944]], "relaxed_in": "r²SCAN", "starting_structure": "a calculated one from the Alexandria database"}, "values": {"host_band_gap_eV": 4.83, "stable_charges": [2, 1, 0, -1, -2], "further_charges_may_be_stable": true, "transition_levels": [{"charges": "+2/+1", "above_valence_band_eV": 1.33, "below_conduction_band_eV": 3.5}, {"charges": "+1/0", "above_valence_band_eV": 1.5, "below_conduction_band_eV": 3.33}, {"charges": "0/-1", "above_valence_band_eV": 1.82, "below_conduction_band_eV": 3.01}, {"charges": "-1/-2", "above_valence_band_eV": 4.13, "below_conduction_band_eV": 0.7}], "formation_energy_with_fermi_level_at_valence_band_top_eV": {"+2": -1.16, "+1": 0.17, "0": 1.67, "-1": 3.49, "-2": 7.62}, "formation_energy_with_fermi_level_in_mid_gap_eV": 1.08, "growth_for_these_energies": {"favours_the_defect": "most", "chemical_potentials_from_elements_at_0_K_eV": {"Cr": -4.44, "Hf": -9.21}, "in_equilibrium_with": ["the phases into which the crystal would decompose, in its place", "O₂ gas at 1000 K and 1 bar", "solid HfO₂ from the Materials Project", "solid Cr₂O₃ from the Materials Project"]}, "unpaired_electrons": {"+2": 0, "+1": 1, "0": 2, "-1": 3, "-2": 4}, "capture_of_a_carrier": {"charge_before": 0, "captures": "electron", "zero_phonon_line_eV": 3.01, "relaxation_energy_eV": 1.05, "mean_phonon_energy_meV": 73, "huang_rhys_factor": 14.3, "classical_barrier_to_nonradiative_capture_eV": 0.92, "emission_peak_if_radiative_eV": 1.96, "emission_width_at_300_K_eV": 0.69}}, "ground_state": {"method": "r²SCAN", "program": "our DFT code", "energy_above_hull_meV_per_atom": 17, "magnetic_order": "none"}, "notes_on_the_results": {"notes": ["Aligned by the mean electrostatic potential, HSE06's valence-band top lies 0.69 eV below r²SCAN's, and its conduction-band bottom 0.63 eV above r²SCAN's, whose gap is 3.51 eV with the supercell's settings. These values leave out spin–orbit coupling, which hardly changes the ground state's gap. Unless it is said below, a deep level stays put while those edges move, so its depth changes by that edge's shift.", "The formation energies and levels are from single points in our DFT code with r²SCAN, at the same k-point, on the structures that VASP relaxed: the perfect cell's and the defect's at charges of +3, +2, +1, 0, −1 and −2. The elements' energies are our DFT code's too, as the chemical potentials are. The structures, the spins, the orbitals that decide which states count and the relaxation that follows a capture are VASP's. So are r²SCAN's own gap and band edges above, and the energy by which the perfect crystal traps a carrier, which therefore compares only roughly with the energies here.", "At a charge of +2, it has 6 O at 1.67 to 2.06 Å, where Hf had 8 O at 2.11 to 2.35 Å (of which 2 O are now 3.03 Å away), and lies 0.3 Å off the site. At a charge of +1, with one unpaired electron and 79% of the atoms' spin on one Cr, it has 5 O at 1.68 to 1.96 Å, where Hf had 8 O at 2.11 to 2.35 Å (of which 3 O are now 2.71 to 3.21 Å away), and lies 0.6 Å off the site. At a charge of +3, with one unpaired electron and 69% of the atoms' spin on two O, it has 6 O at 1.65 to 2.09 Å, where Hf had 8 O at 2.11 to 2.35 Å (of which 2 O are now 3.01 to 3.14 Å away), and lies 0.3 Å off the site, and 3 O atoms have moved 0.6 to 0.7 Å off their sites. At a charge of 0, with two unpaired electrons and 89% of the atoms' spin on one Cr, it has 5 O at 1.83 to 2.05 Å, where Hf had 8 O at 2.11 to 2.35 Å (of which 3 O are now 2.49 to 3.09 Å away), and lies 0.4 Å off the site. At a charge of −1, with three unpaired electrons and 95% of the atoms' spin on one Cr, it has 6 O at 1.93 to 2.30 Å, where Hf had 8 O at 2.11 to 2.35 Å (of which 2 O are now 3.00 to 3.06 Å away), and lies 0.4 Å off the site.", "These energies put the crystal 17 meV per atom above its competing phases of other formulas, which is within the functional's error, so it is taken as level with them, which narrows the chemical potentials' range or fixes them.", "At a charge of 0 the defect can capture an electron from the conduction-band bottom, which frees 3.01 eV. The atoms then move, by 2.4 amu^½ Å in mass-weighted distance, and give 1.05 eV to phonons, so the emission peaks at 1.96 eV. Of that relaxation, 0.28 eV is the correction for the cell's size, mostly for the ions' polarisation beyond it. The motion and its forces are only those within the cell. By the forces that set off that motion, the phonons' mean energy is 73 meV, and so the Huang–Rhys factor is 14. That makes the band 0.65 eV wide at half its height in the cold, and 0.69 eV at 300 K. The two states' parabolas cross 0.92 eV up, which is the classical barrier to capture without light. Any error in HSE06's gap passes into these energies. Stiff modes rule the phonons' mean energy, so the Huang–Rhys factor is a lower bound. This isn't the light of a transition within Cr's own d or f shells, which wasn't calculated. The electron is taken from its band's edge, though by this method it first traps itself in this crystal, by 0.55 eV, which would lower the zero-phonon line by as much. In our tests in GaN, this method's emission peaks were 0.15 to 0.9 eV too low.", "At a charge of 0 at least one starting structure didn't settle, or rearranged the whole cell, and is left out. Where Cr has a partly filled d or f shell, its levels are less sure, since r²SCAN misplaces such a shell.", "At a charge of +3 the last hole lies on the host, is repelled by the defect, and is bound by less than the valence-band top moves from r²SCAN to HSE06, so that charge isn't counted. Whether a charge more positive than +2 is stable isn't known, since that turns on an energy that this method can't give.", "These numbers aren't settled, and are only for information. With the Fermi level at the valence-band top, the formation energy came out at −1.82 eV at a charge of +3. Counted from the valence-band top, the runs put the level (+3/+2) at 0.67 eV.", "O₂ is taken as no richer than at 1000 K and 1 bar, and all else is at 0 K. With the Fermi level less than 0.58 eV above the valence-band top, or less than 1.34 eV below the conduction-band bottom, its energy is below zero, so it would form until it had pushed the Fermi level back.", "By this method, the last electron at a charge of −2 is bound hardly more deeply, if at all, than one that traps itself in the perfect crystal, which gains 0.55 eV with its self-interaction avoided. So it may belong or pass to the host, and that charge may not be stable. The charge +1 is stable by only 0.09 eV, which is within this method's error, so it may not be stable at all. Its structure at a charge of −2 isn't described here, and may differ by bonds that are broken or made. Only the nearest neighbours are listed, so longer bonds may be left out. In such a compound of Ti, HSE06's gap may be too wide as well as too narrow, and the levels' depths err with it. The edges' error also passes into the formation energies of charged states, and of those with a shallow or localised carrier."]}, "run_times": {"this_property": ["Our DFT code, r²SCAN single point, 8 runs: from 10 s (12 atoms, 90 k-points) to 5.0 min (96 atoms, 1 k-point, spin-polarised, charged cell) on 4 vCPUs, summing to 18 min.", "Our DFT code, HSE06 single point with band energies (12 atoms, 40 k-points, bands at 5 k-points): 46 s on 16 vCPUs (AMD EPYC).", "Our DFT code, r²SCAN single point with band energies (12 atoms, 160 k-points, bands at 4 k-points): 12 s on 4 vCPUs (AMD EPYC).", "Our DFT code, r²SCAN DFPT Γ-point phonons, permittivity and Born charges with their ground state (12 atoms, 90 k-points, further k-points of its own for the field's response): 23 s on 16 vCPUs (AMD EPYC).", "pydefect, finite-size charge corrections, 34 runs: 2 to 4 s each on 4 vCPUs, summing to 94 s.", "Its runs, timed or not, include those on the perfect crystal, and any on an element, but not those behind its hull of competing phases."]}}